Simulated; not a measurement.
{"material": "amorphous SiO₂/largely crystalline HfO₂ with an oxide layer of 75% Ca and 25% Mg", "family": "dipole layers between amorphous silica and largely crystalline hafnia", "design": {"dopant": "Ca", "codopant": "Mg", "share": 25}, "added_cations_1e14_per_cm2": {"Ca": 5.44, "Mg": 1.81}, "method": "Learned potentials made this structure. NEP89 quenched the two films, and PET-MAD relaxed them, and then, with every mass set to 25 u, melted the middle of the stack at 5000 K, held it at 3200 K for 4.5 ps, cooled it to 1400 K in 9 ps and then to 100 K, and relaxed it. r²SCAN at 500 eV (PAW, Γ point, dipole correction) then relaxed it for up to 12 steps, towards 0.12 eV/Å. Atoms tagged 0 stayed where the potentials put them, and those tagged 2 moved as one body. The undoped stacks' and crystalline oxides' values were calculated beforehand in the DFT code, with the same PAW files. A threshold shift is the vacuum step of a blank, which is the same stack with a layer of HfO₂, less this stack's.", "check_against_measurements": "This method missed its check: for six elements, differences between mean shifts were 0.32 V off, where 0.25 was allowed and predicting no change gives 0.44. That supports a large change's direction, and not its size. The other quantities are unchecked. No measured shift was compared for Ca.", "limits": "There is no silicon channel, gate metal or fixed charge, and the layer was put at the interface by hand. The potentials have no explicit long-range electrostatics. PET-MAD's energies favour large dipoles more than r²SCAN's do, so it probably exaggerates differences between layers. The slab's free faces can set its gap. The melt's height is fixed by an assumed volume for each oxide, which the added thickness mostly repeats.", "note": "This is one small glass. Its step scatters from glass to glass by 0.6 to 1.2 V, depending on the layer, so only the mean of many is a prediction. A state's shares are as the DFT code divides it among the atoms, and another division would give other shares.", "zero_of_the_shifts": "The blank only adds HfO₂ to HfO₂, which should shift nothing, yet its vacuum step lies 0.26 ± 0.05 V from that of the stack with no layer, for an unknown cause. So the zero of these shifts is unsure by about that much, and those from the blank were mostly more negative than the measured ones.", "threshold_shift_of_all_cells_V": {"mean": -0.756, "standard_error": 0.079, "cells": 127, "mean_from_the_stack_with_no_layer": -0.495}, "r2SCAN": {"vacuum_step_hafnia_less_silica_eV": 0.066, "slab_gap_eV": 3.561, "highest_filled_state_shares": {"Si": 0.0, "O": 0.94, "Hf": 0.06, "Mg": 0.0, "Ca": 0.0}, "lowest_empty_state_shares": {"Si": 0.0, "O": 0.41, "Hf": 0.59, "Mg": 0.0, "Ca": 0.0}, "threshold_shift_V": -1.226, "largest_force_left_eV_per_angstrom": 0.119, "dopants": {"Ca": {"effective_coordination_number": 4.83, "oxygen_bond_angstrom": 2.33, "share_of_its_oxygens_on_Si": 0.54, "share_of_its_oxygens_on_Hf": 0.54}, "Mg": {"effective_coordination_number": 4.23, "oxygen_bond_angstrom": 2.019, "share_of_its_oxygens_on_Si": 0.33, "share_of_its_oxygens_on_Hf": 0.67}}, "Si_O_Si_bridges": 43, "oxygens_on_one_Si": 10, "O_O_bonds": 0}, "structure_from_the_learned_potentials": {"cell_angstrom": [10.5, 10.5, 29.0], "elements": "Si Si O O Si O Si O Si Si O O O O O O Si O O Si O O Si O O O O O Si O O O O Si O O Si Si O O Si O Si Si O O Si Si O O O O O O Si O O O O O O O Si O O Si O Si Si O O Si O O O O O O Hf O Hf O O O Hf O O O O O O O Hf O O Hf O O O Hf O Hf Hf Hf Hf O Hf O Hf Hf O Hf O O O O O Hf O O Hf Hf O O Hf Hf O O O O O O O O O Hf Hf O O O Hf O Hf Hf Mg Ca Mg Ca O O Ca O Ca Ca O O O O Ca O", "tags": "0101000011100001110111100100111111100110000111000101011000111001111011102221111221112111112212221111212212212112212121122121211112111222112111121111111111111111", "positions_angstrom": [[4.026, 0.804, 6.304], [8.649, 4.824, 10.38], [7.85, 9.579, 5.457], [8.06, 6.288, 9.917], [6.425, 9.243, 6.215], [7.815, 1.216, 8.671], [9.622, 6.257, 6.133], [5.628, 2.714, 8.951], [4.843, 7.779, 11.147], [2.957, 2.388, 10.946], [1.619, 5.887, 12.155], [0.784, 2.546, 5.613], [5.471, 4.987, 5.664], [0.204, 5.222, 5.432], [9.85, 6.064, 7.751], [5.802, 7.698, 9.84], [7.129, 2.374, 9.57], [1.684, 9.846, 9.529], [6.724, 6.075, 7.725], [6.591, 6.394, 9.29], [0.59, 7.461, 14.068], [3.811, 3.714, 10.502], [1.813, 6.478, 13.717], [9.876, 7.841, 5.786], [8.093, 5.905, 5.623], [4.738, 9.26, 11.769], [2.8, 4.302, 5.552], [1.184, 4.244, 7.625], [4.702, 6.418, 13.719], [7.068, 2.179, 11.201], [1.698, 6.081, 9.322], [2.215, 1.89, 9.586], [8.279, 4.703, 11.925], [4.744, 4.025, 9.213], [5.674, 5.164, 9.899], [3.598, 0.368, 7.837], [8.024, 10.09, 8.581], [1.869, 6.732, 10.785], [5.431, 6.731, 12.267], [4.524, 2.376, 6.147], [1.084, 0.961, 5.916], [5.212, 10.276, 5.831], [9.383, 9.387, 6.027], [8.547, 9.506, 11.655], [4.689, 3.896, 16.924], [3.995, 1.226, 11.449], [1.238, 4.073, 6.013], [2.177, 0.593, 8.626], [4.113, 4.438, 7.804], [9.006, 2.113, 13.341], [6.049, 7.687, 5.816], [3.355, 7.328, 10.739], [2.629, 0.649, 5.435], [8.111, 9.489, 10.073], [7.571, 1.672, 12.778], [6.734, 9.429, 7.817], [9.28, 9.691, 7.632], [1.032, 0.646, 7.503], [8.0, 3.711, 9.379], [1.998, 2.805, 12.129], [0.757, 7.905, 10.934], [10.432, 10.447, 5.334], [4.257, 4.004, 6.247], [7.639, 0.063, 12.508], [10.222, 4.734, 9.981], [1.03, 9.479, 10.954], [10.126, 10.154, 11.465], [0.467, 5.274, 8.645], [3.707, 10.379, 12.345], [8.461, 8.176, 12.491], [1.855, 5.233, 14.693], [6.55, 6.152, 6.13], [5.483, 9.792, 22.854], [7.948, 8.373, 21.511], [2.933, 9.916, 22.967], [2.198, 8.963, 16.37], [1.159, 2.924, 19.208], [0.236, 4.818, 20.836], [2.498, 0.418, 15.487], [10.456, 9.944, 23.01], [9.784, 1.369, 22.657], [2.182, 4.663, 17.436], [9.361, 6.05, 18.509], [7.613, 3.619, 15.792], [9.551, 4.707, 22.524], [0.737, 10.296, 14.685], [1.577, 1.173, 17.284], [0.155, 8.185, 17.664], [1.728, 2.232, 14.826], [0.188, 1.185, 20.936], [3.044, 6.573, 22.895], [7.972, 4.521, 21.34], [5.638, 8.247, 18.717], [0.548, 3.032, 22.804], [8.417, 6.399, 22.985], [6.704, 9.977, 21.284], [7.213, 7.107, 19.627], [8.705, 6.769, 15.452], [5.442, 4.869, 20.764], [0.567, 4.915, 18.614], [5.512, 1.317, 21.048], [5.618, 3.91, 18.752], [4.188, 8.255, 22.405], [1.877, 3.028, 21.278], [0.104, 8.679, 15.712], [2.7, 8.282, 20.991], [1.589, 9.979, 21.361], [4.401, 4.802, 13.721], [4.239, 1.069, 22.658], [0.237, 1.011, 18.794], [1.613, 6.61, 19.215], [9.61, 8.048, 22.562], [0.357, 6.459, 22.866], [6.406, 2.17, 18.09], [2.778, 4.82, 21.05], [8.984, 9.754, 16.034], [5.765, 1.759, 23.666], [7.834, 0.164, 17.594], [9.227, 10.026, 19.094], [8.635, 2.979, 23.366], [6.914, 6.347, 21.467], [8.352, 5.276, 16.762], [8.023, 0.889, 21.936], [10.488, 8.074, 20.826], [4.307, 4.956, 22.559], [2.848, 2.816, 17.515], [6.343, 2.267, 13.681], [5.335, 8.348, 20.753], [4.04, 1.584, 16.286], [3.464, 3.033, 22.728], [1.47, 9.944, 19.359], [6.738, 5.238, 17.919], [10.054, 4.234, 16.962], [5.536, 6.785, 22.842], [2.718, 1.164, 21.136], [1.671, 6.483, 21.297], [6.001, 2.353, 15.874], [6.535, 10.186, 19.263], [5.996, 4.312, 23.346], [9.249, 1.595, 17.615], [2.395, 8.414, 18.314], [4.095, 7.17, 18.039], [9.048, 7.988, 18.977], [6.825, 2.826, 22.426], [2.573, 3.68, 13.818], [6.013, 4.145, 12.25], [4.898, 0.904, 19.107], [3.738, 5.838, 16.304], [6.66, 0.511, 15.985], [3.767, 0.079, 13.913], [7.2, 8.555, 15.148], [7.36, 8.508, 17.563], [9.786, 2.462, 15.623], [0.532, 1.266, 13.002], [3.266, 7.232, 13.747], [4.077, 9.652, 18.561], [3.915, 2.674, 19.148], [5.558, 6.898, 14.965], [9.227, 6.322, 13.28], [2.114, 10.01, 12.037]]}, "structure_after_r2SCAN": {"cell_angstrom": [10.5, 10.5, 29.0], "elements": "Si Si O O Si O Si O Si Si O O O O O O Si O O Si O O Si O O O O O Si O O O O Si O O Si Si O O Si O Si Si O O Si Si O O O O O O Si O O O O O O O Si O O Si O Si Si O O Si O O O O O O Hf O Hf O O O Hf O O O O O O O Hf O O Hf O O O Hf O Hf Hf Hf Hf O Hf O Hf Hf O Hf O O O O O Hf O O Hf Hf O O Hf Hf O O O O O O O O O Hf Hf O O O Hf O Hf Hf Mg Ca Mg Ca O O Ca O Ca Ca O O O O Ca O", "tags": "0101000011100001110111100100111111100110000111000101011000111001111011102221111221112111112212221111212212212112212121122121211112111222112111121111111111111111", "positions_angstrom": [[4.026, 0.804, 6.304], [8.665, 4.815, 10.357], [7.85, 9.579, 5.457], [8.096, 6.286, 9.897], [6.425, 9.243, 6.215], [7.815, 1.216, 8.671], [9.622, 6.257, 6.133], [5.628, 2.714, 8.951], [4.88, 7.841, 11.054], [2.945, 2.445, 10.905], [1.726, 5.88, 12.07], [0.784, 2.546, 5.613], [5.471, 4.987, 5.664], [0.204, 5.222, 5.432], [9.85, 6.064, 7.751], [5.849, 7.724, 9.763], [7.133, 2.382, 9.555], [1.698, 9.829, 9.496], [6.724, 6.075, 7.725], [6.622, 6.397, 9.284], [0.662, 7.5, 13.921], [3.78, 3.772, 10.45], [1.894, 6.522, 13.615], [9.876, 7.841, 5.786], [8.093, 5.905, 5.623], [4.765, 9.347, 11.595], [2.8, 4.302, 5.552], [1.184, 4.244, 7.625], [4.767, 6.509, 13.636], [7.091, 2.19, 11.174], [1.693, 6.11, 9.271], [2.197, 1.9, 9.564], [8.3, 4.701, 11.9], [4.766, 4.043, 9.208], [5.71, 5.168, 9.9], [3.598, 0.368, 7.837], [8.024, 10.09, 8.581], [1.934, 6.757, 10.722], [5.49, 6.826, 12.184], [4.524, 2.376, 6.147], [1.084, 0.961, 5.916], [5.212, 10.276, 5.831], [9.383, 9.387, 6.027], [8.587, 9.52, 11.632], [4.758, 3.836, 16.802], [4.015, 1.316, 11.407], [1.238, 4.073, 6.013], [2.177, 0.593, 8.626], [4.113, 4.438, 7.804], [9.04, 2.099, 13.271], [6.049, 7.687, 5.816], [3.412, 7.359, 10.616], [2.629, 0.649, 5.435], [8.131, 9.477, 10.059], [7.599, 1.669, 12.733], [6.734, 9.429, 7.817], [9.28, 9.691, 7.632], [1.032, 0.646, 7.503], [8.014, 3.713, 9.344], [1.982, 2.872, 12.074], [0.815, 7.915, 10.93], [10.432, 10.447, 5.334], [4.257, 4.004, 6.247], [7.651, 0.061, 12.465], [10.24, 4.712, 9.974], [1.062, 9.49, 10.937], [10.154, 10.169, 11.426], [0.467, 5.274, 8.645], [3.757, 10.436, 12.258], [8.52, 8.198, 12.48], [1.938, 5.298, 14.613], [6.55, 6.152, 6.13], [5.557, 9.744, 22.708], [8.023, 8.325, 21.365], [3.007, 9.868, 22.821], [2.272, 8.942, 16.245], [1.245, 2.885, 19.052], [0.312, 4.767, 20.682], [2.586, 0.38, 15.398], [10.53, 9.895, 22.864], [9.859, 1.321, 22.511], [2.261, 4.628, 17.3], [9.43, 6.017, 18.364], [7.677, 3.598, 15.682], [9.626, 4.658, 22.378], [0.82, 10.308, 14.573], [1.618, 1.136, 17.15], [0.235, 8.152, 17.536], [1.855, 2.235, 14.75], [0.266, 1.156, 20.791], [3.118, 6.525, 22.749], [8.047, 4.473, 21.194], [5.718, 8.2, 18.57], [0.622, 2.984, 22.658], [8.492, 6.351, 22.839], [6.778, 9.929, 21.138], [7.291, 7.068, 19.478], [8.799, 6.77, 15.349], [5.526, 4.807, 20.612], [0.639, 4.884, 18.464], [5.587, 1.269, 20.902], [5.697, 3.86, 18.645], [4.262, 8.207, 22.259], [1.952, 2.98, 21.132], [0.177, 8.682, 15.599], [2.775, 8.234, 20.845], [1.663, 9.931, 21.215], [4.476, 4.889, 13.656], [4.314, 1.021, 22.512], [0.301, 0.974, 18.671], [1.682, 6.57, 19.069], [9.684, 8.0, 22.416], [0.432, 6.411, 22.72], [6.497, 2.119, 17.975], [2.852, 4.772, 20.904], [9.095, 9.795, 15.937], [5.84, 1.711, 23.52], [7.895, 0.163, 17.506], [9.294, 9.992, 18.969], [8.709, 2.931, 23.22], [6.988, 6.299, 21.322], [8.426, 5.257, 16.641], [8.098, 0.841, 21.79], [10.554, 8.017, 20.678], [4.381, 4.908, 22.413], [2.903, 2.776, 17.41], [6.365, 2.264, 13.618], [5.411, 8.292, 20.608], [4.126, 1.5, 16.239], [3.538, 2.985, 22.582], [1.536, 9.902, 19.217], [6.799, 5.189, 17.79], [10.135, 4.216, 16.8], [5.61, 6.737, 22.696], [2.792, 1.116, 20.99], [1.745, 6.435, 21.151], [6.063, 2.32, 15.794], [6.593, 10.139, 19.123], [6.07, 4.264, 23.2], [9.294, 1.612, 17.559], [2.463, 8.37, 18.192], [4.168, 7.129, 17.913], [9.122, 7.955, 18.849], [6.899, 2.778, 22.28], [2.625, 3.72, 13.761], [6.07, 4.16, 12.252], [4.955, 0.859, 18.971], [3.845, 5.789, 16.209], [6.761, 0.486, 15.859], [3.867, 0.067, 13.826], [7.301, 8.62, 15.031], [7.443, 8.496, 17.42], [9.837, 2.401, 15.564], [0.593, 1.302, 12.954], [3.328, 7.309, 13.606], [4.142, 9.604, 18.435], [3.992, 2.645, 19.033], [5.615, 6.998, 14.877], [9.306, 6.326, 13.209], [2.156, 10.08, 11.974]]}, "run_times": ["melt and quench of 2 cells with the learned potential PET-MAD, 64 runs (160 atoms): 1,933 to 5,438 s each on 4 vCPUs (AMD EPYC, Intel Xeon).", "r²SCAN relaxation, 127 runs (160 atoms): 93 to 488 s each on 16 vCPUs (AMD EPYC, Intel Xeon).", "HSE06 single point, 4 runs (160 atoms): 426 to 916 s each on 16 vCPUs (AMD EPYC, Intel Xeon)."]}